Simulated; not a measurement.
{"formula": "BaAgSF", "space_group": "P4/nmm", "property": "Seebeck coefficient against doping and temperature", "of": {"carriers": "electrons"}, "method": {"name": "Boltzmann equation at a constant relaxation time, on HSE06's bands with spin–orbit coupling, as our own script fitted them to its levels and r²SCAN's", "program": "The DFT code and BoltzTraP2 26.3.1", "known_error": "In our only tests with gaps over 1 eV in r²SCAN, on three oxides and TiCoSb, whose gaps reach 2.2 eV, it fell short of all 14 measured coefficients, typically by a third. Our checks add no k-points between the lines that a note describes, so a value can occasionally be off by several times what they show, above all where many bands cross near an edge, as in a supercell."}, "notes": ["Each mass is that of one parabolic band with as many electrons and the same conductivity or Seebeck coefficient.", "The values without an axis are for grains of all orientations side by side.", "While one sign of carrier conducts, the coefficient depends on how the relaxation time changes with energy, and not on its length. The second set of values has scattering in proportion to the density of states, which in doped crystals missed measurements by more, nearly always falling short, and sometimes had the wrong sign.", "The highest power factor is sought among the dopings of 10¹⁷ to 10²¹ per cm³ that give the coefficient the carriers' own sign, and leave the Fermi level within 0.5 eV of the gap.", "Doping only moves the Fermi level in the static crystal's bands, which is crude at 10²¹ per cm³. Phonon drag and polarons are left out, and whether the crystal can be so doped or so heated isn't calculated.", "The remaining notes are on the crystal's structure and ground state.", "r²SCAN puts Cu's and Ag's filled d levels too high, so such a compound's gap is typically 0.6 to 1.1 eV too narrow, and can close."], "caution": "Some of these results are doubtful; see the notes after them.", "structure": {"origin_choice": 2, "cell": {"a": 4.245, "c": 9.37}, "sites": [["Ag", "2a", 0.75, 0.25, 0], ["Ba", "2c", 0.25, 0.25, 0.3339], ["S", "2c", 0.25, 0.25, 0.8239], ["F", "2b", 0.75, 0.25, 0.5]], "relaxed_in": "r²SCAN", "starting_structure": "a calculated one from the Materials Project"}, "values": {"net_doping_per_cm3": [1e+18, 1e+19, 1e+20, 1e+21], "seebeck_coefficient_microvolt_per_K": {"300 K": [-377, -189, -58, null], "600 K": [-469, -274, -109, null], "900 K": [-524, -328, -149, null]}, "seebeck_coefficient_with_scattering_by_density_of_states_microvolt_per_K": {"300 K": [-328, -145, -28, null], "600 K": [-414, -221, -60, null], "900 K": [-464, -268, -90, null]}, "seebeck_coefficient_by_axis_microvolt_per_K": {"a": {"300 K": [-377, -189, -59, null], "600 K": [-470, -276, -112, null], "900 K": [-528, -332, -155, null]}, "c": {"300 K": [-376, -188, -55, null], "600 K": [-465, -270, -100, null], "900 K": [-512, -316, -130, null]}}, "conductivity_over_relaxation_time_1e18_per_ohm_m_s": {"300 K": [0.067, 0.66, 5.7, null], "600 K": [0.062, 0.61, 5.4, null], "900 K": [0.056, 0.55, 5.0, null]}, "conductivity_over_relaxation_time_by_axis_1e18_per_ohm_m_s": {"a": {"300 K": [0.073, 0.72, 6.3, null], "600 K": [0.068, 0.67, 6.0, null], "900 K": [0.062, 0.61, 5.6, null]}, "c": {"300 K": [0.055, 0.54, 4.6, null], "600 K": [0.05, 0.49, 4.2, null], "900 K": [0.044, 0.43, 3.7, null]}}, "fermi_level_above_the_conduction_band_bottom_eV": {"300 K": [-0.05, 0.02, 0.17, null], "600 K": [-0.15, -0.03, 0.16, null], "900 K": [-0.28, -0.1, 0.13, null]}, "conductivity_mass_in_electron_masses": {"300 K": [0.42, 0.43, 0.49, null], "600 K": [0.46, 0.46, 0.52, null], "900 K": [0.5, 0.51, 0.57, null]}, "seebeck_mass_in_electron_masses": {"300 K": [0.4, 0.4, 0.42, null], "600 K": [0.41, 0.41, 0.43, null], "900 K": [0.42, 0.42, 0.43, null]}, "highest_power_factor_over_relaxation_time_1e10_W_per_m_K2_s": {"300 K": 2.5, "600 K": 6.7, "900 K": 11}, "doping_at_that_power_factor_per_cm3": {"300 K": 2e+19, "600 K": 6e+19, "900 K": 1e+20}, "seebeck_coefficient_at_that_power_factor_microvolt_per_K": {"300 K": -133, "600 K": -142, "900 K": -151}, "gap_of_these_bands_eV": 2.51}, "ground_state": {"method": "r²SCAN", "program": "dft", "energy_above_hull_meV_per_atom": 0, "magnetic_order": "none"}, "notes_on_the_results": {"notes": ["The bands are r²SCAN's, corrected by a fit to HSE06's own levels at 44 k-points. Near the edges the fit misses a point that is left out of it by about 1 meV, on average.", "The bands have a gap of 2.51 eV, against a gap of 1.90 eV in r²SCAN with spin–orbit coupling.", "Within 0.3 eV of their bottom, the conduction bands have minima at Γ (one valley).", "The sums count the calculated bands' states within 1.2 eV of the band edges, with BoltzTraP2's limit on the Fermi function's argument (fd._FD_XMAX) set to 60. For the second set, our script finds the mean squared velocity at each energy in bins of 0.005 meV, on up to eight randomly shifted k-meshes.", "BoltzTraP2 interpolated the bands from 237 k-points that symmetry leaves distinct, and misses further points near the edges by about 1 meV. The crystal's lattice planes lie up to 9.4 Å apart, so each k-point near a band edge was put on a line of 12 across the zone, at right angles to those planes. As a check, the sums were repeated with lines of half as many, and with a Fourier series that is smoother from one line to the next, each time with other random shifts. That changes the given tables of Seebeck coefficients and conductivities by 1% or less, with a coefficient's size taken as at least 86 μV/K and at most 500.", "A null Seebeck coefficient at one doping is where the Fermi level would lie over 0.5 eV beyond the gap, which wasn't calculated."]}, "run_times": {"this_property": ["r²SCAN+SOC single point with band energies, 3 runs (8 atoms, 64 k-points): from 11 s (bands at 32 k-points) to 17 s (bands at 52 k-points) on 16 vCPUs (AMD EPYC), summing to 44 s.", "r²SCAN+SOC single point with band energies, 2 runs (8 atoms, 64 k-points): 17 s (bands at 17 k-points) and 19 s (bands at 10 k-points) on 4 vCPUs (AMD EPYC).", "Gaussian-process model of a hybrid's correction to the bands, 3 runs: 1 s each on 4 vCPUs (Intel Xeon), summing to 3 s.", "HSE06+SOC single point with band energies, 2 runs (8 atoms, 32 k-points, light settings): 51 s (bands at 15 k-points) and 57 s (bands at 19 k-points) on 16 vCPUs (AMD EPYC).", "r²SCAN+SOC single point with band energies (8 atoms, 64 k-points, bands at 102 k-points): 16 s on 16 vCPUs (Intel Xeon).", "BoltzTraP2, band interpolation and Boltzmann transport, 3 runs (8 atoms, 6 bands): from 11 s to 20 s (both of those: 237 irreducible k-points) on 4 vCPUs (AMD EPYC), summing to 42 s.", "BoltzTraP2, band interpolation and search for valleys (8 atoms, 6 bands, 141 irreducible k-points): 3 s on 4 vCPUs (AMD EPYC).", "Together these used 50 vCPU-minutes."]}}